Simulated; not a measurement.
{"formula": "SrRhPb", "space_group": "C2/m", "property": "optical response and colour of a metal", "method": {"name": "r²SCAN", "program": "dft", "known_error": "In our tests on 21 metals, its reflectance near 633 nm missed the measured one by 4 percentage points in the median, but by 19 to 28 in copper, TiN and AuAl₂, and in an earlier test by 38 in VN."}, "notes": ["The spectrum is that of independent particles, without local fields or spin–orbit coupling. The free electrons' damping isn't calculated, but taken as 0.1 eV. The transitions between bands are smeared by 0.1 eV, and their lifetimes, which would smooth peaks and dips, are left out.", "A reflectance is a flat surface's at normal incidence, and the colour is that of its mirror reflection in daylight. They and ε are means over polarisations. The film is free-standing and has that mean ε, and the sunlight is AM1.5G. The sphere is far smaller than the wavelength, and a value for a range is a mean over photon energy.", "The lowest plasmon is taken as the first energy at which ε₁ rises through zero with an ε₂ under 2, or under 5 if that zero is sharp. The strongest peak of energy loss can lie far higher. Over 8 eV ε₁ often grazes zero, so the plasmon can be many eV wide, and another zero could have counted. Its energy hasn't been tested against measurement."], "structure": {"cell": {"a": 12.533, "b": 4.593, "c": 5.715, "beta": 100.53}, "sites": [["Sr", "4i", 0.1245, 0, 0.3215], ["Rh", "4i", 0.2082, 0, 0.8786], ["Pb", "4i", 0.4057, 0, 0.1883]], "relaxed_in": "r²SCAN", "starting_structure": "a calculated one from the Alexandria database"}, "values": {"unscreened_plasma_energy_of_free_electrons_eV": 3.34, "least_unscreened_plasma_energy_over_polarisations_eV": 1.86, "polarisation_of_plasmon_and_onset": "in the direction in which the crystal conducts best", "lowest_plasmon_eV": 10.98, "interband_onset_eV": null, "reflectance_percent": {"450 nm": 44, "550 nm": 52, "633 nm": 57, "650 nm": 57}, "permittivity_at_633_nm": {"ε1": -4.6, "ε2": 16}, "interband_ε2": {"0.5 eV": 26, "0.75 eV": 27, "1 eV": 26, "1.25 eV": 22, "1.5 eV": 22, "2 eV": 15, "3 eV": 8.4, "5 eV": 5.7}, "plasmonic_quality_−ε1/ε2_at_633_nm": 0.28, "colour_CIELAB": {"L*": 78, "a*": 1, "b*": 9, "C*": 9}, "sunlight_absorbed_by_an_opaque_piece_percent": 46, "daylight_through_a_10_nm_film_percent": 35, "width_of_hyperbolic_range_eV": 0.0, "absorption_of_a_small_sphere_in_water_um2_per_um3": {"400 to 700 nm": 23, "700 to 1350 nm": 5.4}, "mean_interband_ε2_from_800_to_2500_nm": 25}, "ground_state": {"method": "r²SCAN", "program": "dft", "energy_above_hull_meV_per_atom": 0, "magnetic_order": "none"}, "notes_on_the_results": {"notes": ["The free electrons' plasma energy is 3.34 eV (4.8 along b, 2.6 at 4° from a and 1.9 nearly perpendicular to the ab plane). The plasmon is given for light polarised in the direction in which the crystal conducts best. That polarisation's ε₁ first rises through zero at 4.34 eV, but with an ε₂ of 4.7 that is too damped to count as a plasmon. With such a loss a zero counts only if its width is under a fifth of its energy, and this one's width is 2.65 eV. The lowest zero that is sharp, or has little loss, is the plasmon at 10.98 eV.", "For light polarised in the direction in which the crystal conducts best, the ε₂ of the transitions between bands is already over 1 at 0.3 eV, the lowest energy that is looked at, so no onset is given. A clear window, in which it stays under 1 just above the plasmon, is looked for only where the plasmon lies under 5 eV.", "At 633 nm, by axis, ε is −10 + 14i along b, −5.6 + 21i at 37° from a and 1.9 + 14i at 27° from c. Depending on the polarisation, the reflectance runs from 45 to 65%, a contrast of 20 points.", "The absorption of a small sphere of it in water has no strong, clear peak between 0.5 and 5 eV, but rises to 76 μm² per μm³ by 5 eV. The sphere's plasmon needs ε₁ near −3.5 and a small ε₂.", "From 0.38 eV to 5.29 eV, ε₁ is negative for one polarisation and positive for another. But to count as hyperbolic it has to be larger in size than ε₂ in both, and no such range is 0.05 eV wide. Within that stretch it comes nearest at 0.61 eV, where ε is −33 + 40i along b and 13 + 16i nearly perpendicular to the ab plane."]}, "run_times": {"this_property": ["r²SCAN single point with independent-particle optics (6 atoms, 420 k-points, 210-point k-mesh for the optics, 107 bands, k·p interpolation between the k-points): 2.0 min on 4 vCPUs (Intel Xeon)."]}}